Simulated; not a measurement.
{"formula": "PdSeO4", "space_group": "C2/c", "property": "dielectric response", "method": {"name": "r²SCAN perturbation theory, at 0 K", "program": "dft", "known_error": "In our tests against measurements, in r²SCAN, electronic permittivities under 5, in transition metals' compounds, were typically 10% off (4 crystals), and static ones under 20 were 4% off (85, mostly measured at room temperature)."}, "notes": ["The indices and the reflectance, at normal incidence, hold well below the gap and above the vibrations, and the polarisability is by Clausius and Mossotti's relation. A single permittivity is a mean over directions, and the single index and the reflectance follow from the mean electronic permittivity. The principal indices are listed lowest first, and the birefringence is their spread.", "Tensors have x along a and y in the plane of a and b, and a Born tensor is that of the atom at its site's listed position, with a row for each direction of the field. An element's sites are numbered in the structure's order.", "The listed frequencies are harmonic, at Γ and transverse, with each degenerate set given once. Stability away from Γ wasn't calculated.", "The remaining notes are on the crystal's structure and ground state.", "In our tests on compounds of Rh, Ir, Pd, Pt or Au with oxygen or a halogen, the gap in r²SCAN was typically 30 to 50% narrower than HSE06's, which may itself be too wide."], "caution": "Some of these results are doubtful; see the notes after them.", "structure": {"cell": {"a": 7.961, "b": 5.883, "c": 7.925, "beta": 96.81}, "sites": [["Pd", "4c", 0.25, 0.25, 0], ["Se", "4e", 0, 0.0712, 0.25], ["O", "8f", 0.0186, 0.2311, 0.0799], ["O", "8f", 0.1766, 0.0809, 0.7827]], "relaxed_in": "r²SCAN", "starting_structure": "a calculated one from the Materials Project"}, "values": {"static_permittivity": 5.73, "electronic_permittivity": 4.09, "ionic_permittivity": 1.63, "refractive_index": 2.02, "principal_refractive_indices": [1.896, 2.001, 2.165], "birefringence": 0.269, "reflectance_below_the_gap": 0.115, "electronic_polarisability_Å3_per_formula_unit": 11.2, "static_permittivity_tensor": [[6.01, 0, -0.45], [0, 4.87, 0], [-0.45, 0, 6.32]], "electronic_permittivity_tensor": [[4.17, 0, -0.3], [0, 3.59, 0], [-0.3, 0, 4.52]], "born_charges_e": [{"site": "Pd", "mean": 1.73, "tensor": [[2.13, 0.61, 0.24], [0.88, 1.06, 0.78], [-0.46, 0.68, 2.0]]}, {"site": "Se", "mean": 4.07, "tensor": [[4.21, 0, -1.72], [0, 3.67, 0], [1.37, 0, 4.33]]}, {"site": "O1", "mean": -1.45, "tensor": [[-1.71, -0.4, 0.95], [-0.39, -1.03, 0.59], [0.46, 0.46, -1.62]]}, {"site": "O2", "mean": -1.45, "tensor": [[-1.47, -0.63, -0.21], [-0.76, -1.34, -0.65], [-0.91, -0.77, -1.54]]}], "infrared_active_frequencies_cm-1": [99, 115, 154, 181, 204, 238, 272, 279, 302, 305, 474, 497, 535, 555, 759, 764, 775, 791], "permittivity_that_each_adds": [0.11, 0.01, 0.01, 0.07, 0.07, 0.1, 0.05, 0.0, 0.06, 0.08, 0.03, 0.17, 0.01, 0.23, 0.05, 0.24, 0.13, 0.22], "other_optical_frequencies_cm-1": [98, 108, 159, 194, 254, 255, 318, 408, 487, 495, 514, 768, 796, 802, 852], "highest_polar_longitudinal_frequency_cm-1": 858}, "ground_state": {"method": "r²SCAN", "program": "dft", "energy_above_hull_meV_per_atom": 77, "magnetic_order": "none"}, "notes_on_the_results": {"notes": ["The k-mesh may be coarse for the vibrations. It wasn't refined further, since a small error in their forces would change the static permittivity by under 4%.", "Of the 1.63 that the ions add to the mean permittivity, 0.24 comes from the vibration at 764 cm⁻¹ (kinetic energy 81% O and 19% Se), 0.23 from that at 555 cm⁻¹ (80% O and 11% Pd) and 0.22 from that at 791 cm⁻¹ (82% O and 18% Se). The lowest vibration that adds 0.1 or more is at 99 cm⁻¹ (73% Pd and 22% O), and adds 0.11. The polar vibrations' mean frequency, weighted by what each adds and taken over inverse squares, is 272 cm⁻¹.", "The lowest optical vibration's kinetic energy is 71% O and 29% Se, and the highest one's 81% O and 19% Se.", "The structure's symmetry forbids piezoelectricity.", "The remaining notes are on the crystal's structure and ground state.", "Learned potentials relaxed some other structures of this formula and put them higher, and DFT didn't calculate them, so one may still be lower."]}, "run_times": {"this_property": ["r²SCAN DFPT Γ-point phonons, permittivity and Born charges with their ground state (12 atoms, 96 k-points, further k-points of its own for the field's response): 41 s on 16 vCPUs (Intel Xeon)."]}}